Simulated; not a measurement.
{"formula": "MgMo3S4", "space_group": "P-1", "property": "surface energy and band edges", "of": {"face": "(0 1 0)", "termination": "S, with S at 0.22 Å and Mg at 0.45 Å beneath it as cut"}, "method": {"name": "r²SCAN on a slab, with HSE06 for the band edges that are marked so", "program": "dft", "known_error": "In our tests on ten faces, ionisation energies were on average 0.4 eV off in HSE06 and 0.8 in r²SCAN, and up to 1.1 and 1.7 too low (MgO), and seven faces' affinities 0.3 and 0.4 eV off on average, and up to 0.9 and 1.2; the surface energy is untested."}, "notes": ["The cut breaks 4.5 Mg–S (2.70 Å) and 4.5 Mo–S (2.58 Å) bonds per nm², for the two new faces together.", "The slab is bare and stoichiometric. A learned potential (PET-OMat) chose its cut and starting positions, from which r²SCAN relaxed it, with its middle held. A reconstruction may have been missed.", "The remaining notes are on the crystal's structure and ground state.", "The gap in r²SCAN is typically 20 to 30% too narrow, by our tests."], "structure": {"cell": {"a": 6.571, "b": 6.627, "c": 6.691, "alpha": 100.07, "beta": 90.94, "gamma": 98.09}, "sites": [["Mg", "2i", 0.0167, 0.209, 0.3973], ["Mo", "2i", 0.2306, 0.4043, 0.0438], ["Mo", "2i", 0.4164, 0.5313, 0.7359], ["Mo", "2i", 0.4589, 0.7718, 0.1039], ["S", "2i", 0.1441, 0.7061, 0.902], ["S", "2i", 0.2028, 0.1731, 0.7101], ["S", "2i", 0.2688, 0.6232, 0.3872], ["S", "2i", 0.364, 0.1384, 0.2106]], "relaxed_in": "r²SCAN", "starting_structure": "a calculated one from the Alexandria database", "slab": {"atoms": 48, "thickness_A": 19.4, "surface_cell": {"a": 6.57, "b": 6.69, "gamma": 89.1}}}, "values": {"surface_energy_J_per_m2": 0.37, "ionisation_energy_eV": 4.87, "electron_affinity_eV": 3.53, "ionisation_energy_hse06_eV": 5.18, "electron_affinity_hse06_eV": 3.29, "gap_at_face_eV": 1.34, "tensile_surface_stress_averaged_over_directions_N_per_m": 0.3, "outer_atoms_move_out_from_slab_middle_A": {"S": 0.1}}, "ground_state": {"method": "r²SCAN", "program": "dft", "energy_above_hull_meV_per_atom": 0, "magnetic_order": "none"}, "run_times": {"this_property": ["The learned potential PET-OMat, first guess at the structure, which DFT may not use (16 atoms): 11 s on 4 vCPUs (AMD EPYC).", "The learned potential PET-OMat, screening and relaxations of candidate slabs, 3 runs (at most 128 atoms): from 77 s (1 face) to 6.0 min (16 faces) on 16 vCPUs (AMD EPYC), summing to 9.4 min.", "r²SCAN relaxation in a fixed cell, 6 runs (9 k-points, cell with vacuum): from 19 s (32 atoms, 6 steps) to 26 s (48 atoms, 6 steps) on 16 vCPUs (AMD EPYC), summing to 2.2 min.", "r²SCAN single point, 6 runs (cell with vacuum): from 12 s (32 atoms, 12 k-points) to 23 s (48 atoms, 16 k-points) on 16 vCPUs (AMD EPYC), summing to 1.8 min.", "r²SCAN single point, 6 runs: from 14 s (16 atoms, 48 k-points) to 21 s (16 atoms, 4×4×4 k-mesh) on 4 vCPUs (AMD EPYC), summing to 1.7 min.", "r²SCAN single point with band energies, 3 runs (48 atoms, bands at 20 k-points, cell with vacuum): from 34 s (12 k-points) to 45 s (16 k-points) on 16 vCPUs (AMD EPYC), summing to 2.0 min.", "r²SCAN single point with band energies, 2 runs (16 atoms, bands at 1 k-point): 15 s (36 k-points) and 19 s (60 k-points) on 4 vCPUs (AMD EPYC).", "HSE06 single point with band energies (16 atoms, 60 k-points, bands at 10 k-points): 34 s on 16 vCPUs (AMD EPYC).", "HSE06 single point, 3 runs (32 atoms, 4 k-points, cell with vacuum): 23 to 31 s each on 16 vCPUs (AMD EPYC), summing to 82 s.", "Together these used 4.8 vCPU-hours.", "These runs were for 3 cuts of its faces together."]}}